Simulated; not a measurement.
{"formula": "Ba2Fe(BO3)2", "space_group": "P-1", "property": "electronic permittivity and Born charges", "method": {"name": "HSE06 perturbation theory, with the ions held, on the structure from r²SCAN+U (U = 2.5 eV on Fe), in its magnetic order", "program": "dft", "known_error": "In our tests of HSE06 on 15 magnetic insulators, beside four in which it gave no value or didn't finish, the electronic permittivity was typically 6% from the measured one, and no crystal's mean error was much over 10%, except in two compounds of Eu, whose values were 20 and 51% too high."}, "notes": ["The indices and the reflectance, at normal incidence, hold well below the gap and above the vibrations, and the polarisability is by Clausius and Mossotti's relation. A single permittivity is a mean over directions, and the single index and the reflectance follow from the mean electronic permittivity. The principal indices are listed lowest first, and the birefringence is their spread.", "Tensors have x along a and y in the plane of a and b, and a Born tensor is that of the atom at its site's listed position, with a row for each direction of the field. An element's sites are numbered in the structure's order.", "The structure's stability wasn't tested in HSE06.", "The remaining notes are on the crystal's structure and ground state.", "In our tests on oxides, the gap in r²SCAN with a U missed measured ones by 0.5 eV on average, and was about as often too wide as too narrow.", "r²SCAN+U can choose the wrong magnetic order, or give one to a crystal that really has none."], "caution": "The crystal's structure or ground state is in some doubt; see the notes after the results.", "values": {"electronic_permittivity": 3.34, "refractive_index": 1.83, "principal_refractive_indices": [1.756, 1.86, 1.867], "birefringence": 0.11, "reflectance_below_the_gap": 0.086, "electronic_polarisability_Å3_per_formula_unit": 14.8, "electronic_permittivity_tensor": [[3.48, -0.01, 0.03], [-0.01, 3.46, 0.03], [0.03, 0.03, 3.09]], "born_charges_e": [{"site": "Ba", "mean": 2.77, "tensor": [[2.9, -0.01, 0.02], [-0.02, 2.93, 0.04], [0.01, 0.02, 2.5]]}, {"site": "Fe", "mean": 2.38, "tensor": [[2.54, -0.09, 0.22], [-0.1, 2.32, -0.23], [0.17, -0.13, 2.27]]}, {"site": "B", "mean": 2.09, "tensor": [[2.86, 0, 0.1], [0, 2.78, 0.38], [0.13, 0.33, 0.62]]}, {"site": "O1", "mean": -2.03, "tensor": [[-2.56, -0.34, -0.08], [-0.32, -2.1, -0.03], [-0.08, -0.04, -1.42]]}, {"site": "O2", "mean": -1.98, "tensor": [[-1.88, 0, -0.03], [0, -2.69, -0.3], [-0.03, -0.27, -1.39]]}, {"site": "O3", "mean": -2.04, "tensor": [[-2.6, 0.39, -0.12], [0.39, -2.07, 0.03], [-0.12, 0.02, -1.44]]}]}, "structure": {"cell": {"a": 5.308, "b": 5.427, "c": 6.29, "alpha": 113.44, "beta": 91.01, "gamma": 118.65}, "sites": [["Ba", "2i", 0.2146, 0.4286, 0.6799], ["Fe", "1a", 0, 0, 0], ["B", "2i", 0.4258, 0.8576, 0.2317], ["O", "2i", 0.2703, 0.9798, 0.7401], ["O", "2i", 0.2711, 0.5467, 0.189], ["O", "2i", 0.2757, 0.0129, 0.2421]], "relaxed_in": "r²SCAN+U (U = 2.5 eV on Fe)", "starting_structure": "a calculated one from the Alexandria database"}, "ground_state": {"method": "r²SCAN+U", "program": "dft", "energy_above_hull_meV_per_atom": 0, "magnetic_order": "antiferromagnetic"}, "notes_on_the_results": {"notes": ["The remaining notes are on the crystal's structure and ground state.", "The lowest calculated mixture of competing phases rests on the fitted energy of Fe, with which that metal's compounds are usually off by 0.1 eV for each of its atoms, and seldom by over 0.3. Alloys and other metal-rich compounds of Fe are left out in r²SCAN+U, and one of them might lower the mixture."]}, "run_times": {"this_property": ["HSE06 single point (22 atoms, 12 k-points, spin-polarised): 3.3 min on 16 vCPUs (Intel Xeon).", "HSE06 DFPT permittivity and Born charges with their ground state (22 atoms, 12 k-points, further k-points of its own for the field's response, spin-polarised): 7.4 min on 16 vCPUs (Intel Xeon).", "Together these used 2.9 vCPU-hours."]}}